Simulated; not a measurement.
{"material": "amorphous Zn₆₉In₂₀Ga₆Si₅ oxide", "nominal_atomic_percent": {"Ga": 2.75, "In": 9.17, "O": 54.13, "Si": 2.29, "Zn": 31.65}, "how_its_cells_were_made": "The learned potential PET-MAD-S 1.6 cooled 6 melts of about 100 atoms (starting temperature 2800 to 3300 K) at 61 to 190 K/ps, with its pressure corrected to DFT's, to 45% of their starting temperature, and then to 300 K in a few ps. VASP, in r²SCAN+rVV10 without spin, then relaxed each glass's atoms and volume at 0 K. Springs kept the hot anions from pairing. So fast a quench leaves more disorder than a real glass has, and the composition may really crystallise or unmix.", "cell": "Number 1 of 6. One cell's values scatter about the glass's.", "atoms_in_the_cell": {"Ga": 3, "In": 9, "O": 53, "Si": 2, "Zn": 31}, "structure": {"method": "A learned potential's quench, last relaxed in r²SCAN+rVV10 by our DFT code.", "cubic_cell_side_angstrom": 10.755, "positions_angstrom": {"Ga": [[7.54, 7.42, 8.15], [0.46, 5.57, 10.62], [2.2, 7.11, 4.63]], "In": [[5.64, 4.79, 6.25], [5.62, 6.73, 3.57], [7.01, 10.22, 7.07], [9.85, 8.56, 6.24], [4.41, 9.92, 4.31], [8.52, 4.87, 8.73], [3.72, 1.37, 1.99], [9.67, 2.37, 10.34], [10.34, 8.66, 9.55]], "O": [[1.96, 4.73, 0.58], [6.85, 6.5, 1.84], [10.37, 4.24, 9.6], [3.59, 10.6, 9.53], [0.38, 1.67, 8.96], [4.77, 4.83, 0.06], [8.36, 6.69, 9.7], [5.15, 1.44, 0.29], [2.29, 2.48, 3.23], [4.23, 3.25, 8.6], [2.66, 10.54, 5.28], [1.05, 7.6, 5.98], [5.43, 0.04, 5.88], [8.66, 0.84, 6.78], [2.87, 8.21, 7.86], [0.77, 6.91, 9.39], [7.66, 3.13, 9.59], [3.41, 7.82, 0.66], [10.17, 2.77, 1.55], [5.82, 9.64, 10.66], [3.97, 7.64, 4.9], [0.26, 9.67, 7.66], [9.75, 4.83, 4.14], [4.09, 5.76, 7.35], [10.68, 10.06, 4.82], [8.44, 9.15, 8.48], [8.41, 2.23, 4.32], [3.55, 10.08, 2.28], [1.66, 5.44, 4.07], [8.06, 9.3, 5.44], [4.36, 5.28, 2.74], [5.08, 1.33, 3.53], [6.81, 5.73, 4.9], [0.6, 2.27, 6.02], [6.4, 2.87, 6.58], [1.46, 8.18, 3.27], [9.31, 4.08, 6.94], [9.07, 8.87, 0.49], [8.07, 10.71, 2.93], [5.85, 8.77, 3.17], [6.07, 8.35, 7.6], [7.15, 3.21, 1.99], [8.43, 0.8, 0.1], [1.27, 9.61, 10.44], [0.32, 10.18, 2.25], [6.13, 0.6, 8.76], [10.17, 6.13, 1.24], [6.66, 5.56, 7.99], [8.91, 6.86, 6.95], [1.4, 4.76, 7.05], [4.01, 3.54, 5.47], [2.41, 2.0, 0.47], [9.65, 8.04, 3.49]], "Si": [[5.1, 0.17, 9.95], [0.13, 9.15, 3.48]], "Zn": [[7.7, 9.81, 10.18], [8.3, 2.65, 6.19], [10.5, 0.77, 7.3], [4.94, 8.84, 1.41], [8.95, 0.37, 4.75], [9.36, 10.58, 1.51], [10.63, 6.2, 3.06], [8.43, 7.03, 0.9], [1.97, 9.45, 6.67], [1.25, 3.14, 1.67], [6.1, 2.53, 8.46], [6.95, 1.55, 3.19], [6.11, 4.75, 1.5], [0.46, 4.2, 5.33], [5.04, 5.29, 9.03], [3.1, 3.93, 7.18], [1.71, 1.34, 4.79], [2.9, 8.64, 9.69], [0.31, 3.39, 7.86], [7.78, 8.9, 3.56], [1.97, 9.19, 1.48], [8.65, 5.56, 5.55], [3.18, 4.17, 3.82], [5.05, 1.86, 5.49], [4.47, 7.66, 6.93], [8.98, 3.46, 2.92], [1.63, 6.61, 7.65], [3.43, 5.95, 1.09], [1.81, 0.66, 9.9], [3.45, 3.39, 10.36], [6.98, 2.12, 0.42]]}}, "density": {"method": "The volume that VASP's r²SCAN+rVV10 gave after the learned potential's quench.", "known_error": "It was 4% from the measured density (root mean square) in 45 oxide glasses and dense films.", "g_per_cm3": 5.57}, "thermal_conductivity": {"method": "Calculated by the harmonic theory of Allen and Feldman, in r²SCAN+rVV10 without spin, by our plane-wave PAW DFT code. That relaxed the cell's atoms again at its volume, to 0.003 eV/Å, and found its force constants by perturbation theory, at 500 eV and Γ. They were interpolated to 4×4×4 wavevectors, with the long-ranged forces of the Born charges. A mode's diffusivity sums its couplings to the others by the heat flux, and we gave that sum's delta function a Gaussian's standard deviation of 0.95 meV, which is four spacings of the lower half of the modes. The modes have Bose–Einstein statistics, and the structure is frozen at every temperature. Anharmonicity, the long free paths of sound waves, any electrons' heat and a film's interfaces are left out.", "known_error": "It usually reads low, and it failed its check on films. For about 55 bulk oxide glasses at room temperature, it gave a median 0.8 of the measured value, and 0.65 to 1.1 for eight in ten. About a quarter of those were measured as diffusivities, which we multiplied by our own heat capacities. For 19 oxide and nitride films the median was 0.8 too, but that range was 0.5 to 1.6, and it predicted the changes between one laboratory's films no better than assuming none. In–Zn and In–Ga–Zn oxides read 0.45 to 0.75, and no oxide of Hf or Zr could be checked. Other temperatures are nearly unchecked, and the cold values can be much lower still, as Si₃N₄'s was at 100 K.", "at_300_k_w_per_m_k": 0.722, "along_x_y_and_z_at_300_k_w_per_m_k": [0.716, 0.72, 0.731], "by_temperature_w_per_m_k": {"100 K": 0.44, "150 K": 0.557, "200 K": 0.634, "250 K": 0.687, "300 K": 0.722, "400 K": 0.765, "500 K": 0.788, "600 K": 0.802}}, "dielectric_response": {"method": "Perturbation theory in r²SCAN+rVV10 by our DFT code, on a shifted 2×2×2 mesh, with the ions' part from the harmonic modes at Γ. One soft mode can dominate that part in a cell.", "known_error": "These weren't themselves checked against measurements. In 356 oxide cells both constants were a median 2% above those of a method in VASP, whose static constant erred by about 25% against measured oxides. That one was 1.6 to 1.8 times too high for five of nine films with much La or Zr, and only 0.4 to 0.6 of the four highest measured constants, those of Nb₂O₅, SrTa₂O₆, LaLuO₃ and a bismuth borate.", "electronic_dielectric_constant": 4.07, "static_dielectric_constant": 11.9, "mean_born_charges_e": {"Ga": 2.81, "In": 3.12, "O": -2.03, "Si": 3.06, "Zn": 2.09}}, "notes_on_the_results": {"remarks": ["1 of the 6 melts showed Bragg peaks at first, and ended amorphous only when cooled again, faster."]}, "run_times": ["r²SCAN+rVV10 relaxation, perturbation theory with a field and Allen–Feldman sums in our DFT code (98 atoms): 597 s on 16 vCPUs (AMD EPYC)."]}